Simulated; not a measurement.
{"formula": "Sr6PtZn2", "space_group": "P2_1/c", "property": "Bader charges", "method": {"name": "r²SCAN, with Bader's analysis of the density", "program": "our DFT code", "known_error": "In our tests on over 100 crystals, our DFT code's and VASP's mean charges of an element differed by 0.01 e in the median, and by about 0.3 e at most, in perchlorates, where our DFT code's match a calculation with all the electrons."}, "notes": ["A Bader charge is not an oxidation state: in a salt it's usually smaller, and in an alloy it also counts how the atoms share the space.", "Our own script averages the atoms' charges, and gives any maximum of the density on a bond between two like atoms of a non-metal or metalloid to those atoms.", "The values leave out spin–orbit coupling."], "caution": "Some of these results are doubtful; see the notes after them.", "structure": {"cell": {"a": 7.47, "b": 8.471, "c": 13.446, "beta": 123.1}, "sites": [["Sr", "4e", 0.1036, 0.0383, 0.2453], ["Sr", "4e", 0.2263, 0.6887, 0.0659], ["Sr", "4e", 0.3924, 0.1726, 0.0643], ["Pt", "2a", 0, 0, 0], ["Zn", "4e", 0.3014, 0.1135, 0.7496]], "relaxed_in": "r²SCAN", "starting_structure": "a calculated one from the Alexandria database"}, "values": {"mean_charges_e": null}, "ground_state": {"method": "r²SCAN", "program": "our DFT code", "energy_above_hull_meV_per_atom": 44, "magnetic_order": "ferromagnetic"}, "notes_on_the_results": {"notes": ["A run for this analysis departs from the ground state's: a moment differs by 0.48 μB. So one of the two isn't converged, or they are in different states. For that reason its figures, which follow, don't count as the crystal's values.", "Bader charges, in e, as each element's mean: Sr +1.08, Pt −2.24 and Zn −2.11.", "The atoms' regions have mean volumes, in Å³, of: Sr 30.4, Pt 48.0 and Zn 63.1.", "The remaining notes are on the crystal's structure and ground state.", "DFT often gives a metal weak moments that the real one lacks, so this one's may not be real."]}, "run_times": {"this_property": ["Our DFT code, r²SCAN single point with Bader charges, 2 runs (18 atoms, 126 k-points, spin-polarised): 9.5 to 44 min each on 16 vCPUs (AMD EPYC)."]}}